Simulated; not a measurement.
{"formula": "BaCuV2O7", "space_group": "Pnma", "property": "surface energy and band edges", "of": {"face": "(1 0 0)", "termination": "Ba, with 2 O at 0.58 Å beneath it as cut"}, "method": {"name": "r²SCAN on a slab, with HSE06 for the band edges that are marked so", "program": "dft", "known_error": "Magnets with a gap are untested, and on ten faces of other crystals ionisation energies were on average 0.8 eV too low in r²SCAN and 0.4 eV off in HSE06, and up to 1.7 and 1.1 too low."}, "notes": ["The slab was started in the crystal's magnetic order, and no other was tried at the face.", "The band edges are the crystal's own, and leave out the face's states in the gap.", "The moments are sizes, for each element's outermost atoms, however deep those lie. Each is within a sphere whose radius is about 0.4 of its atom's shortest bond, so a change in that bond at the face changes the value by that alone.", "The cut breaks 19.5 Ba–O (2.82 to 3.05 Å) bonds per nm², for the two new faces together.", "The slab's atoms weren't shaken in DFT, so any distortion that orders the orbitals at the face may have been missed. In our tests with a U on six faces whose ions have a choice of orbitals, shaking lowered two surface energies, by 12 and 23%.", "The slab is bare and stoichiometric. A learned potential (PET-OMat) chose its cut and starting positions, from which r²SCAN relaxed it, with its middle held. A reconstruction may have been missed.", "The remaining notes are on the crystal's structure and ground state.", "r²SCAN can choose the wrong magnetic order, or give one to a crystal that really has none."], "caution": "The crystal's structure or ground state is in some doubt; see the notes after the results.", "structure": {"cell": {"a": 15.068, "b": 5.494, "c": 7.483}, "sites": [["Ba", "4c", 0.2009, 0.25, 0.1171], ["Cu", "4c", 0.1328, 0.25, 0.6143], ["V", "4c", 0.3941, 0.25, 0.8568], ["V", "4c", 0.4097, 0.25, 0.3862], ["O", "4c", 0.0174, 0.25, 0.1396], ["O", "4c", 0.374, 0.25, 0.6185], ["O", "4c", 0.4965, 0.25, 0.9192], ["O", "8d", 0.142, 0.4995, 0.7976], ["O", "8d", 0.1622, 0.4996, 0.4372]], "relaxed_in": "r²SCAN", "starting_structure": "a measured one from the Crystallography Open Database", "slab": {"atoms": 88, "thickness_A": 30.1, "surface_cell": {"a": 5.49, "b": 7.48, "gamma": 90.0}}}, "values": {"surface_energy_J_per_m2": 0.48, "ionisation_energy_eV": 4.52, "electron_affinity_eV": 3.12, "ionisation_energy_hse06_eV": 5.69, "electron_affinity_hse06_eV": 2.02, "gap_at_face_eV": 1.28, "filled_surface_states_above_valence_top_eV": 0.11, "tensile_surface_stress_averaged_over_directions_N_per_m": 0.0, "outer_atoms_move_out_from_slab_middle_A": {"Ba": -0.33}, "moment_within_spheres_of_topmost_atoms_μB": {"Cu": 0.68}, "their_moment_within_spheres_in_the_crystal_μB": {"Cu": 0.68}}, "ground_state": {"method": "r²SCAN", "program": "dft", "energy_above_hull_meV_per_atom": 0, "magnetic_order": "ferromagnetic", "kind_of_order_is_decided_in_this_method": false}, "notes_on_the_results": {"notes": ["Another cut of this face gives 0.48 J/m².", "The remaining notes are on the crystal's structure and ground state.", "The magnetic order is undecided, since the lowest states are too close to rank with confidence.", "Without a U, the gap in r²SCAN of a compound with moments on an open d shell can be several times too narrow."]}, "run_times": {"this_property": ["The learned potential PET-OMat, first guess at the structure, which DFT may not use (44 atoms): 15 s on 4 vCPUs (AMD EPYC).", "The learned potential PET-OMat, screening and relaxations of candidate slabs, 4 runs: from 5.9 min (at most 96 atoms, 1 face) to 40 min (at most 200 atoms, 10 faces) on 16 vCPUs (AMD EPYC), summing to 60 min.", "r²SCAN relaxation in a fixed cell, 7 runs (spin-polarised, cell with vacuum): from 27 s (44 atoms, 9 k-points, 5 steps) to 5.8 min (132 atoms, 10 k-points, 7 steps) on 16 vCPUs (AMD EPYC), summing to 14 min.", "r²SCAN single point, 13 runs (spin-polarised): from 17 s (44 atoms, 6 k-points, cell with vacuum) to 8.2 min (132 atoms, 12 k-points, cell with vacuum) on 16 vCPUs, summing to 20 min.", "r²SCAN single point with band energies, 4 runs (spin-polarised): from 16 s (44 atoms, 18 k-points, bands at 1 k-point) to 7.2 min (132 atoms, 12 k-points, bands at 18 k-points, cell with vacuum) on 16 vCPUs (AMD EPYC), summing to 14 min.", "HSE06 single point with band energies (44 atoms, 18 k-points, bands at 3 k-points, spin-polarised): 1.9 min on 32 vCPUs (AMD EPYC).", "HSE06 single point, 3 runs (spin-polarised, cell with vacuum): from 2.5 min (44 atoms, 6 k-points) to 7.2 min (88 atoms, 3 k-points) on 16 vCPUs (AMD EPYC), summing to 12 min.", "Together these used 33 vCPU-hours.", "These runs were for 4 cuts of its faces together."]}}